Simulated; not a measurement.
{"formula": "C20H13ClS", "space_group": "P-1", "property": "relaxed structure and formation energy", "method": {"name": "r²SCAN+rVV10", "program": "dft", "known_error": "On molecular and organic crystals with hydrogen in our tests, none with a Hubbard U, it put 14 formation energies 0.1 eV per atom below their measured enthalpies, and made volumes 5% too small, on average. Its competing phases and elements may have used any of our builds. Put on one zero, their energies agreed within 0.13 meV per atom in nine of ten, but about one magnetic run in fifty ended in another state."}, "notes": ["The hull is built from a list of measured and predicted phases of these elements, in the same method. Most of those were relaxed by a learned potential and then loosely by DFT, which in a few left the potential's cell as it was.", "The formation energy leaves out zero-point energy, which matters with so much hydrogen.", "The cohesive energy is relative to free atoms, and not to free molecules.", "An organic compound can lie far above the hull and still keep, since its bonds change only over high barriers.", "The groups are judged by their atoms' distances, and leave out bonds to metals.", "A label such as C1 counts that element's sites, in the structure's order.", "The formation energy is relative to graphite, H₂ molecules, orthorhombic S₈ and Cl₂ molecules.", "Our list of phases has no other structure of this formula, so none was compared."], "caution": "Some of these results are doubtful; see the notes after them.", "values": {"formation_energy_eV_per_atom": 0.023, "energy_above_hull_meV_per_atom": 169, "cohesive_energy_eV_per_atom": 5.38, "band_gap_eV": 1.79, "gap_is_direct": false, "least_direct_gap_eV": 1.8, "density_g_per_cm3": 1.45, "volume_Å3_per_atom": 10.52, "magnetic_order": "none", "covalent_groups_of_non_metals_per_formula_unit": {"C20H13ClS": 1}, "dimensions_of_bonding": 0, "is_polar": false, "nearest_neighbours_Å": {"C–H": 1.08, "C–C": 1.37, "C–Cl": 1.74, "C–S": 1.77}, "neighbours": {"C1, C2, C4, C5, C6, C9, C11, C12, C13, C16, C17, C18 and C20": "1 H at 1.08 to 1.09 Å and 2 C at 1.37 to 1.42 Å (C–C–C 119 to 122°)", "C3 and C8": "2 C at 1.40 to 1.41 Å (119 to 121° apart) and 1 S at 1.77 Å", "C7, C14, C15 and C19": "3 C at 1.39 to 1.44 Å", "C10": "2 C at 1.39 Å (121° apart) and 1 Cl at 1.74 Å", "H1, H2, H3, H4, H5, H6, H7, H8, H9, H10, H11, H12 and H13": "1 C at 1.08 to 1.09 Å", "S": "2 C at 1.77 Å (101° apart)", "Cl": "1 C at 1.74 Å"}, "lowest_mixture_of_other_formulas": [{"formula": "C", "share_of_atoms": 0.486}, {"formula": "CH4", "space_group": "I-43m", "share_of_atoms": 0.429, "formation_energy_eV_per_atom": -0.258, "structure_is_from": "the Materials Project"}, {"formula": "HCl", "space_group": "Cmc2_1", "share_of_atoms": 0.057, "formation_energy_eV_per_atom": -0.632, "structure_is_from": "the Materials Project"}, {"formula": "S", "share_of_atoms": 0.029}], "energy_above_that_mixture_meV_per_atom": 169}, "structure": {"cell": {"a": 5.432, "b": 11.051, "c": 13.113, "alpha": 106.38, "beta": 93.94, "gamma": 100.42}, "sites": [["C", "2i", 0.014, 0.1378, 0.1126], ["C", "2i", 0.0724, 0.376, 0.5809], ["C", "2i", 0.0522, 0.3691, 0.1759], ["C", "2i", 0.0832, 0.7536, 0.8843], ["C", "2i", 0.0868, 0.3284, 0.4739], ["C", "2i", 0.1026, 0.7742, 0.5929], ["C", "2i", 0.1299, 0.6767, 0.3709], ["C", "2i", 0.1505, 0.6322, 0.2607], ["C", "2i", 0.216, 0.2058, 0.8641], ["C", "2i", 0.25, 0.1519, 0.1681], ["C", "2i", 0.2361, 0.1608, 0.7573], ["C", "2i", 0.2867, 0.3808, 0.2326], ["C", "2i", 0.3042, 0.8258, 0.5505], ["C", "2i", 0.3244, 0.7801, 0.4392], ["C", "2i", 0.3554, 0.6867, 0.2163], ["C", "2i", 0.3864, 0.2728, 0.2285], ["C", "2i", 0.3825, 0.6443, 0.1056], ["C", "2i", 0.4098, 0.3036, 0.9332], ["C", "2i", 0.449, 0.212, 0.7136], ["C", "2i", 0.4699, 0.1684, 0.6046], ["H", "2i", 0.0954, 0.9568, 0.9319], ["H", "2i", 0.0879, 0.8107, 0.6777], ["H", "2i", 0.0507, 0.168, 0.8961], ["H", "2i", 0.0881, 0.0859, 0.7036], ["H", "2i", 0.2168, 0.4552, 0.6313], ["H", "2i", 0.2444, 0.3696, 0.4394], ["H", "2i", 0.2656, 0.7651, 0.9291], ["H", "2i", 0.2362, 0.5689, 0.0519], ["H", "2i", 0.3202, 0.0934, 0.552], ["H", "2i", 0.3939, 0.4749, 0.2794], ["H", "2i", 0.3911, 0.3388, 1.0178], ["H", "2i", 0.4529, 0.9028, 0.6013], ["H", "2i", 0.431, 0.7172, 0.7278], ["S", "2i", 0.0841, 0.4972, 0.8235], ["Cl", "2i", 0.38, 0.0175, 0.1622]], "relaxed_in": "r²SCAN+rVV10", "before_relaxation": {"source": "a measured one from the Crystallography Open Database", "space_group": "P-1", "cell": {"a": 5.535, "b": 11.382, "c": 13.435, "alpha": 107.32, "beta": 94.24, "gamma": 99.6}, "sites": [["C", "2i", 0.0188, 0.1477, 0.1163], ["C", "2i", 0.0586, 0.3774, 0.5861], ["C", "2i", 0.0657, 0.3723, 0.1773], ["C", "2i", 0.0689, 0.7461, 0.881], ["C", "2i", 0.0736, 0.3298, 0.4819], ["C", "2i", 0.1053, 0.7704, 0.5839], ["C", "2i", 0.1388, 0.6747, 0.3679], ["C", "2i", 0.1622, 0.6307, 0.26], ["C", "2i", 0.2293, 0.2082, 0.8598], ["C", "2i", 0.2474, 0.1585, 0.1713], ["C", "2i", 0.2468, 0.1639, 0.7559], ["C", "2i", 0.2938, 0.3813, 0.2335], ["C", "2i", 0.2984, 0.822, 0.5453], ["C", "2i", 0.3241, 0.7766, 0.435], ["C", "2i", 0.3608, 0.6849, 0.2179], ["C", "2i", 0.3837, 0.275, 0.23], ["C", "2i", 0.3894, 0.6431, 0.1088], ["C", "2i", 0.4121, 0.3047, 0.928], ["C", "2i", 0.4539, 0.2148, 0.7134], ["C", "2i", 0.4777, 0.1724, 0.6065], ["H", "2i", 0.0741, 0.931, 0.922], ["H", "2i", 0.0906, 0.8017, 0.655], ["H", "2i", 0.0939, 0.1741, 0.8864], ["H", "2i", 0.1235, 0.1, 0.7118], ["H", "2i", 0.1787, 0.4448, 0.628], ["H", "2i", 0.2053, 0.3645, 0.4537], ["H", "2i", 0.2212, 0.7532, 0.9188], ["H", "2i", 0.2701, 0.579, 0.0623], ["H", "2i", 0.3566, 0.1077, 0.5617], ["H", "2i", 0.3853, 0.4596, 0.2735], ["H", "2i", 0.3973, 0.3333, 0.9993], ["H", "2i", 0.417, 0.8878, 0.5903], ["H", "2i", 0.4635, 0.7185, 0.7328], ["S", "2i", 0.0645, 0.4963, 0.8242], ["Cl", "2i", 0.3666, 0.0252, 0.1664]]}}, "measured": ["Measured at 293 K: a = 5.535 Å, b = 11.382 Å, c = 13.435 Å, α = 107.32°, β = 94.24° and γ = 99.60° (Vaddamanu et al., New Journal of Chemistry, 2020; COD 7059070). The relaxed volume is 6.7% smaller. In the measured cell, the relaxed fractional coordinates put every atom but H within 0.14 Å of its measured place, and every H within 0.31 Å. A measured place of H is often rough, above all where it was found with X-rays, which hardly see H and put it too near the atom that it is bonded to."], "notes_on_the_results": {"notes": ["DFT reaches this structure both by itself and after a learned potential has taken the relaxation's first steps. No distortion of lower symmetry was looked for, except any that an order of spins or orbitals brings, so the crystal may be unstable against one.", "Its volume ends 7% smaller than in the measured structure from which it began. The calculation leaves out thermal and zero-point expansion.", "The strongest bonds, judged by their lengths, form separate C₂₀H₁₃SCl groups, and the shortest contact between those is H–H at 2.20 Å. Between atoms other than H it is C–C at 3.35 Å.", "No moments survive from a start with parallel spins.", "The band gap is indirect, from the zone-boundary point k = (0, 0.5, 0) to Γ. The least direct gap lies at Γ. Here k is in the reciprocal axes of the conventional cell.", "In our tests on crystals of molecules, so narrow a gap in r²SCAN+rVV10 was typically 25 to 40% narrower than HSE06's, which may itself be too narrow."]}, "run_times": {"relaxation_and_ground_state": ["The learned potential PET-MAD, first guess at the structure, which DFT may not use (70 atoms): 52 s on 4 vCPUs (AMD EPYC).", "r²SCAN+rVV10 single point, 2 runs (70 atoms, 16 k-points, spin-polarised): 11 to 45 s each on 16 vCPUs.", "r²SCAN+rVV10 relaxation, 3 runs (70 atoms): from 35 s (12 k-points, 9 steps) to 59 s (16 k-points, 14 steps) on 16 vCPUs (Intel Xeon), summing to 2.4 min.", "r²SCAN+rVV10 single point with band energies, 2 runs (70 atoms, 16 k-points): 25 s (bands at 16 k-points) and 43 s (bands at 86 k-points) on 16 vCPUs (Intel Xeon).", "Together these used 75 vCPU-minutes."]}}